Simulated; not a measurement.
{"formula": "Li2CoZnH6", "space_group": "P-3m1", "property": "relaxed structure and formation energy", "method": {"name": "r²SCAN", "program": "dft", "known_error": "On compounds other than oxides and halides in our tests, it missed measured formation enthalpies by 0.06 eV per atom and volumes by 1.6% on average. Its competing phases and elements may have used any of our builds. Put on one zero, their energies agreed within 0.13 meV per atom in nine of ten, but about one magnetic run in fifty ended in another state."}, "notes": ["A learned potential took the relaxation's first steps, and DFT finished it. No distortion of lower symmetry was looked for, except any that an order of spins or orbitals brings, so the crystal may be unstable against one.", "The hull is built from a list of measured and predicted phases of these elements, in the same method. Most of those were relaxed by a learned potential and then loosely by DFT, which in a few left the potential's cell as it was.", "In our tests the cohesive energies of 22 transition metals missed by 0.4 eV per atom on average, and a compound carries its elements' errors in proportion.", "The states at the Fermi level are averaged over about 0.1 eV.", "The formation energy leaves out zero-point energy, which matters with so much hydrogen.", "Our list of phases has no other structure of this formula, so none was compared."], "values": {"formation_energy_eV_per_atom": -0.198, "energy_above_hull_meV_per_atom": 71, "cohesive_energy_eV_per_atom": 2.53, "band_gap_eV": 0.0, "states_at_fermi_level_per_eV_per_atom": 0.11, "unenhanced_sommerfeld_coefficient_mJ_per_K2_per_mol_of_atoms": 0.26, "density_g_per_cm3": 2.84, "volume_Å3_per_atom": 8.44, "magnetic_order": "none", "dimensions_of_bonding": 3, "is_polar": false, "nearest_neighbours_Å": {"Co–H": 1.57, "Zn–H": 1.89, "Li–H": 2.01}, "neighbours": {"Li": "9 H (3 at 2.01 and 6 at 2.33 Å)", "Co": "6 H at 1.57 Å and 2 Zn at 2.30 Å (Zn–Co–Zn 180°) [CoH₆ octahedron]", "Zn": "6 H at 1.89 Å and 2 Co at 2.30 Å (Co–Zn–Co 180°)", "H": "1 Co at 1.57 Å, 1 Zn at 1.89 Å and 3 Li (1 at 2.01 and 2 at 2.33 Å)"}, "shortest_distances_of_other_pairs_Å": {"Li–Co": 2.72, "Li–Li": 2.88, "Li–Zn": 3.18}, "lowest_mixture_of_other_formulas": [{"formula": "Li3CoH6", "space_group": "P-31c", "share_of_atoms": 0.667, "formation_energy_eV_per_atom": -0.389, "structure_is_from": "our own calculations"}, {"formula": "H2", "share_of_atoms": 0.2}, {"formula": "Co2Zn11", "space_group": "I-43m", "share_of_atoms": 0.081, "formation_energy_eV_per_atom": -0.065, "structure_is_from": "the Materials Project"}, {"formula": "Co2Zn3", "space_group": "P4_132", "share_of_atoms": 0.052, "formation_energy_eV_per_atom": -0.069, "structure_is_from": "our own calculations"}], "energy_above_that_mixture_meV_per_atom": 71}, "structure": {"cell": {"a": 4.607, "c": 4.592}, "sites": [["Li", "2d", "1/3", "2/3", 0.1215], ["Co", "1a", 0, 0, 0], ["Zn", "1b", 0, 0, 0.5], ["H", "6i", 0.1609, 0.8391, 0.803]], "relaxed_in": "r²SCAN", "before_relaxation": {"source": "a calculated one from the Alexandria database", "space_group": "P-3m1", "cell": {"a": 4.561, "c": 4.626}, "sites": [["Li", "2d", "1/3", "2/3", 0.1316], ["Co", "1a", 0, 0, 0], ["Zn", "1b", 0, 0, 0.5], ["H", "6i", 0.1648, 0.8352, 0.8046]]}}, "notes_on_the_results": {"notes": ["Through its 9 H, Li shares faces with 3 Li and 3 Co, edges with 3 Zn, and corners with 6 Li and 3 Zn. Through its 6 H, Co shares faces with 6 Li and 2 Zn. Through its 6 H, Zn shares faces with 2 Co, edges with 6 Li, and corners with 6 Li.", "The formation energy is relative to bcc Li, ferromagnetic fcc Co (lower in r²SCAN than its usual form), hcp Zn and H₂ molecules.", "Weak moments appear on a coarse mesh of k-points, but not on the finest."]}, "run_times": {"relaxation_and_ground_state": ["The learned potential PET-OMat, first guess at the structure, which DFT may not use (10 atoms): 9 s on 4 vCPUs (AMD EPYC).", "r²SCAN single point, 6 runs (10 atoms): from 7 s (486 k-points, light settings) to 17 s (8×8×8 k-mesh, spin-polarised, light settings) on 4 vCPUs (Intel Xeon), summing to 68 s.", "r²SCAN single point, 5 runs (spin-polarised): from 7 s (10 atoms, 1,152 k-points) to 14 s (20 atoms, 256 k-points, light settings) on 16 vCPUs (Intel Xeon), summing to 51 s.", "r²SCAN relaxation, 2 runs (10 atoms, 486 k-points, spin-polarised, 6 steps): 16 to 18 s each on 16 vCPUs (Intel Xeon).", "r²SCAN single point with band energies (10 atoms, 675 k-points, bands at 298 k-points): 7 s on 16 vCPUs (Intel Xeon).", "Together these used 30 vCPU-minutes."]}}